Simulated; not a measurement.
{"formula": "Zn2GaTaN4", "space_group": "Pmn2_1", "property": "elastic stiffness", "method": {"name": "r²SCAN, from the stresses under strains of about 1% with the atoms relaxed, at 0 K", "program": "dft", "known_error": "In our tests of r²SCAN on semiconductors and insulators without moments, the bulk modulus was typically 6% from the measured one (167 crystals), and the shear modulus 4%, mostly too high (57)."}, "notes": ["The constants are the independent ones, in Voigt's notation, with x along a and y in the plane of a and b.", "The first three moduli are a polycrystal's, as Hill's means of Reuss's and Voigt's bounds, and they give the sound speeds and the Debye temperature. The hydrostatic bulk modulus is a single crystal's, in the limit of zero pressure. The minimum conductivity is Cahill's estimate of what vibrations alone would carry in the same solid fully disordered, at high temperature, and isn't the crystal's.", "An elastically stable crystal can still have unstable vibrations.", "The values leave out spin–orbit coupling.", "The remaining notes are on the crystal's structure and ground state.", "The gap in r²SCAN is typically 20 to 30% too narrow, by our tests."], "values": {"bulk_modulus_GPa": 172, "shear_modulus_GPa": 72.4, "young_modulus_GPa": 191, "poisson_ratio": 0.32, "elastically_stable": true, "elastic_constants_GPa": {"C11": 295, "C12": 129, "C13": 115, "C22": 267, "C23": 112, "C33": 279, "C44": 65.2, "C55": 67.9, "C66": 69.1}, "density_g_per_cm3": 7.43, "hydrostatic_bulk_modulus_GPa": 172, "bulk_modulus_bounds_GPa": [172, 173], "shear_modulus_bounds_GPa": [72.0, 72.8], "universal_anisotropy_index": 0.05, "bulk_over_shear_modulus": 2.38, "young_moduli_along_x_y_z_GPa": [216, 195, 216], "linear_compressibilities_along_x_y_z_per_TPa": [1.68, 2.07, 2.06], "longitudinal_sound_speed_km_per_s": 6.02, "transverse_sound_speed_km_per_s": 3.12, "mean_sound_speed_km_per_s": 3.49, "debye_temperature_K": 452, "minimum_lattice_thermal_conductivity_W_per_m_K": 1.3}, "structure": {"cell": {"a": 6.546, "b": 5.661, "c": 5.277}, "sites": [["Zn", "4b", 0.2498, 0.1685, 0], ["Ga", "2a", 0, 0.6732, -0.0002], ["Ta", "2a", 0, 0.3335, 0.5006], ["N", "2a", 0, 0.3498, 0.134], ["N", "2a", 0, 0.6536, 0.6306], ["N", "4b", 0.2503, 0.1735, 0.6117]], "relaxed_in": "r²SCAN", "starting_structure": "a calculated one from the Alexandria database"}, "ground_state": {"method": "r²SCAN", "program": "dft", "energy_above_hull_meV_per_atom": 2, "magnetic_order": "none"}, "run_times": {"this_property": ["r²SCAN relaxation in a fixed cell for the elastic constants, 7 runs (16 atoms, 96 k-points): from 11 s (3 steps) to 25 s (5 steps) on 16 vCPUs (AMD EPYC), summing to 2.1 min."]}}